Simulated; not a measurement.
{"formula": "Ti4Co3Cu", "space_group": "Pmmm", "property": "Bader charges", "method": {"name": "r²SCAN, with Bader's analysis of the density", "program": "our DFT code", "known_error": "In our tests on over 100 crystals, our DFT code's and VASP's mean charges of an element differed by 0.01 e in the median, and by about 0.3 e at most, in perchlorates, where our DFT code's match a calculation with all the electrons."}, "notes": ["A Bader charge is not an oxidation state: in a salt it's usually smaller, and in an alloy it also counts how the atoms share the space.", "Our own script averages the atoms' charges, and gives any maximum of the density on a bond between two like atoms of a non-metal or metalloid to those atoms.", "Electrons between the atoms, as in an electride, count as an atom's unless the density has a maximum there.", "The remaining notes are on the crystal's structure and ground state.", "r²SCAN puts the magnetic metals Cr, Fe and Co too low in energy beside many of their compounds, so one that has been made can seem unstable, most of all where that element is among its competing phases.", "r²SCAN can give a metal moments that are too large, or that the real one lacks, and can choose the wrong order."], "structure": {"cell": {"a": 3.006, "b": 4.267, "c": 8.497}, "sites": [["Ti", "1a", 0, 0, 0], ["Ti", "1c", 0, 0, 0.5], ["Ti", "2r", 0, 0.5, 0.2459], ["Co", "1f", 0.5, 0.5, 0], ["Co", "2s", 0.5, 0, 0.2494], ["Cu", "1h", 0.5, 0.5, 0.5]], "relaxed_in": "r²SCAN", "starting_structure": "a calculated one from the Alexandria database"}, "values": {"mean_charges_e": {"Ti": 1.31, "Co": -1.34, "Cu": -1.21}, "mean_basin_volumes_Å3": {"Ti": 10.2, "Co": 17.2, "Cu": 16.7}}, "ground_state": {"method": "r²SCAN", "program": "our DFT code", "energy_above_hull_meV_per_atom": 32, "magnetic_order": "ferrimagnetic"}, "run_times": {"this_property": ["Our DFT code, r²SCAN single point with Bader charges (8 atoms, 768 k-points, spin-polarised): 47 s on 16 vCPUs (AMD EPYC)."]}}